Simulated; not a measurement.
{"formula": "AgAu2O4", "space_group": "I4_1/a", "property": "phonon spectrum", "method": {"name": "harmonic phonons by finite displacements in r²SCAN", "program": "The DFT code for the forces and phonopy 4.13 for the interpolation, with our own scripts for the force constants and sums", "known_error": "In our tests of r²SCAN on magnetic insulators, mostly with a U, the highest optical frequency at Γ, without any longitudinal shift, was typically 1% from the measured one and at worst 35% (17 crystals), and the entropy, which lacks the spins' part, up to 22% too low (4)."}, "notes": ["The force constants are from frozen waves at 4 distinct wavevectors, on a superlattice that is at least 11 Å across.", "The sums over the modes are given whether or not the crystal survives to each temperature, and leave out anharmonicity, thermal expansion and the spins' part.", "An instability between the calculated wavevectors could be missed, as could a weak one to a uniform strain.", "The Debye temperature is that of a Debye spectrum with the same mean frequency, and can lie far from the usual one, which rests on the sound waves.", "The dispersion's lines are in the reciprocal axes of the conventional cell, and run from Γ up to the wave that doubles the primitive cell. A point with * is interpolated, which is least sure for the lowest branches, and can make a real mode imaginary. Without the LO–TO splitting, its longitudinal modes may be too low at ζ = 0, and any interpolated point is less sure.", "Wavevectors q are in the reciprocal axes of the conventional cell.", "The values leave out spin–orbit coupling.", "The remaining notes are on the crystal's structure and ground state.", "r²SCAN can choose the wrong magnetic order, or give one to a crystal that really has none."], "caution": "Some of these results are doubtful; see the notes after them.", "values": {"has_imaginary_modes": false, "highest_frequency_cm-1": 638, "optical_frequencies_at_gamma_cm-1": [71, 82, 103, 119, 119, 136, 136, 142, 143, 143, 145, 149, 199, 199, 199, 232, 280, 280, 296, 351, 355, 365, 365, 441, 468, 472, 472, 542, 554, 554, 554, 582, 595, 595, 612, 612, 613, 621, 622], "frequencies_at_zone_boundary_cm-1": {"q = (0, 0, 1)": [49, 49, 53, 53, 73, 73, 98, 98, 138, 138, 139, 139, 153, 153, 168, 168, 185, 185, 297, 297, 313, 313, 318, 318, 352, 352, 487, 487, 489, 489, 509, 509, 521, 521, 600, 600, 606, 606, 622, 622, 638, 638], "q = (1/2, 0, 1/2)": [64, 64, 66, 72, 83, 96, 104, 107, 110, 121, 144, 147, 153, 153, 157, 164, 186, 215, 248, 269, 301, 325, 333, 334, 361, 365, 448, 465, 491, 496, 503, 512, 554, 563, 588, 603, 604, 612, 617, 617, 619, 630], "q = (1/2, 1/2, 0)": [66, 66, 84, 84, 92, 92, 103, 103, 128, 128, 136, 136, 150, 150, 158, 158, 200, 200, 252, 252, 318, 318, 333, 333, 364, 364, 455, 455, 488, 488, 507, 507, 562, 562, 594, 594, 612, 612, 617, 617, 622, 622]}, "dispersion_cm-1": {"(ζ, 0, 0)": {"ζ = 0": [0, 0, 0, 71, 82, 103, 119, 119, 136, 136, 142, 143, 143, 145, 149, 199, 199, 199, 232, 280, 280, 296, 351, 355, 365, 365, 441, 468, 472, 472, 542, 554, 554, 554, 582, 595, 595, 612, 612, 613, 621, 622], "ζ = 1/2*": [49, 59, 71, 76, 86, 93, 105, 105, 112, 119, 135, 148, 151, 161, 173, 173, 175, 208, 260, 269, 279, 326, 339, 344, 357, 363, 460, 461, 469, 484, 526, 527, 551, 553, 591, 600, 602, 612, 617, 619, 622, 626], "ζ = 1": [49, 49, 53, 53, 73, 73, 98, 98, 138, 138, 139, 139, 153, 153, 168, 168, 185, 185, 297, 297, 313, 313, 318, 318, 352, 352, 487, 487, 489, 489, 509, 509, 521, 521, 600, 600, 606, 606, 622, 622, 638, 638]}, "(ζ, ζ, 0)": {"ζ = 0": [0, 0, 0, 71, 82, 103, 119, 119, 136, 136, 142, 143, 143, 145, 149, 199, 199, 199, 232, 280, 280, 296, 351, 355, 365, 365, 441, 468, 472, 472, 542, 554, 554, 554, 582, 595, 595, 612, 612, 613, 621, 622], "ζ = 1/4*": [41, 45, 72, 74, 80, 102, 109, 112, 120, 132, 138, 140, 144, 148, 166, 179, 190, 219, 235, 253, 300, 314, 342, 348, 358, 370, 452, 454, 475, 479, 524, 540, 555, 561, 587, 597, 603, 610, 613, 616, 621, 623], "ζ = 1/2": [66, 66, 84, 84, 92, 92, 103, 103, 128, 128, 136, 136, 150, 150, 158, 158, 200, 200, 252, 252, 318, 318, 333, 333, 364, 364, 455, 455, 488, 488, 507, 507, 562, 562, 594, 594, 612, 612, 617, 617, 622, 622]}, "(0, 0, ζ)": {"ζ = 0": [0, 0, 0, 71, 82, 103, 119, 119, 136, 136, 142, 143, 143, 145, 149, 199, 199, 199, 232, 280, 280, 296, 351, 355, 365, 365, 441, 468, 472, 472, 542, 554, 554, 554, 582, 595, 595, 612, 612, 613, 621, 622], "ζ = 1/2*": [30, 30, 58, 79, 85, 85, 87, 98, 126, 140, 140, 148, 148, 151, 151, 191, 191, 212, 237, 296, 296, 301, 340, 341, 360, 360, 454, 477, 477, 480, 532, 536, 540, 540, 590, 598, 598, 617, 617, 617, 624, 631], "ζ = 1": [49, 49, 53, 53, 73, 73, 98, 98, 138, 138, 139, 139, 153, 153, 168, 168, 185, 185, 297, 297, 313, 313, 318, 318, 352, 352, 487, 487, 489, 489, 509, 509, 521, 521, 600, 600, 606, 606, 622, 622, 638, 638]}}, "density_of_states": {"bin_width_cm-1": 40, "percent_of_modes": [1, 9, 11, 13, 7, 2, 4, 4, 8, 2, 0, 7, 5, 6, 5, 15]}, "mean_frequency_cm-1": 325, "mean_frequency_by_element_cm-1": {"Ag": 128, "Au": 160, "O": 457}, "debye_temperature_of_the_mean_frequency_K": 624, "widest_gap_cm-1": 68, "branch_groups": [{"branches": 26, "range_cm-1": [0, 373], "kinetic_energy_percent": {"Au": 43, "O": 34, "Ag": 23}}, {"branches": 8, "range_cm-1": [441, 563], "kinetic_energy_percent": {"O": 94}}, {"branches": 8, "range_cm-1": [582, 638], "kinetic_energy_percent": {"O": 96}}], "zero_point_energy_meV_per_atom": 60.4, "vibrational_free_energy_meV_per_atom": {"50 K": 60, "100 K": 58, "200 K": 45, "298 K": 25, "600 K": -73, "1000 K": -260}, "vibrational_entropy_J_per_K_mol_atoms": {"50 K": 2.4, "100 K": 7.3, "200 K": 16.0, "298 K": 23.2, "600 K": 38.4, "1000 K": 50.6}, "isochoric_heat_capacity_J_per_K_mol_atoms": {"50 K": 4.7, "100 K": 9.6, "200 K": 16.0, "298 K": 19.6, "600 K": 23.3, "1000 K": 24.3}, "isochoric_specific_heat_at_298_K_J_per_g_K": 0.243, "mean_on_site_force_constant_N_per_m": {"Ag": 134, "Au": 465, "O": 218}, "rms_displacement_along_one_axis_at_298_K_Å": {"Ag": 0.092, "Au": 0.065, "O": 0.085}, "rms_displacement_along_one_axis_at_0_K_Å": {"Ag": 0.039, "Au": 0.028, "O": 0.054}, "rms_displacement_by_axis_at_298_K_Å": {"Ag": {"c": 0.12, "perpendicular to c": 0.074}, "Au": {"c": 0.062, "perpendicular to c": 0.066}, "O": {"c": 0.08, "perpendicular to c": 0.086}}}, "structure": {"origin_choice": 2, "cell": {"a": 5.854, "c": 10.6}, "sites": [["Ag", "4a", 0, 0.25, 0.125], ["Au", "8d", 0, 0, 0.5], ["O", "16f", 0.1891, 0.0405, 0.344]], "relaxed_in": "r²SCAN", "starting_structure": "a calculated one from the Open Quantum Materials Database"}, "ground_state": {"method": "r²SCAN", "program": "dft", "energy_above_hull_meV_per_atom": 0, "magnetic_order": "ferromagnetic"}, "notes_on_the_results": {"notes": ["No Born charges could be had, so the LO–TO splitting is left out near Γ, and the top of each band of modes may be too low. So may the highest frequency, and any gap between the bands may be too wide or not be real.", "The zone's boundary is listed only where a wave doubles the cell. The softest mode there has 56% of its kinetic energy on Au, 28% on Ag and 16% on O, and moves the atoms mostly perpendicular to c.", "The forces are those of its calculated ferromagnetic order at 0 K.", "The remaining notes are on the crystal's structure and ground state.", "Without a U, the gap in r²SCAN of a compound with moments on an open d shell can be several times too narrow."]}, "run_times": {"this_property": ["r²SCAN single point, 56 runs (spin-polarised): from 14 s (14 atoms, 288 k-points) to 2.5 min (28 atoms, 144 k-points) on 16 vCPUs, summing to 81 min.", "PBEsol+U single point, 4 runs (14 atoms, spin-polarised): from 8 s to 10 s (both of those: 4×4×4 k-mesh) on 4 vCPUs (AMD EPYC), summing to 34 s.", "PBEsol+U single point (14 atoms, 576 k-points, spin-polarised): 16 s on 16 vCPUs (AMD EPYC).", "PBEsol+U search for the lowest filling of the orbitals, 2 runs (14 atoms, 16 k-points, spin-polarised, light settings): 5 to 15 s each on 4 vCPUs (AMD EPYC).", "PBEsol+U relaxation (14 atoms, 200 k-points, spin-polarised, 6 steps): 9 s on 16 vCPUs (AMD EPYC).", "PBEsol+U single point with band energies, 5 runs (14 atoms, 576 k-points, spin-polarised): from 15 s (bands at 3 k-points) to 43 s (bands at 641 k-points) on 16 vCPUs (AMD EPYC), summing to 1.9 min.", "phonopy, phonon spectrum and thermal properties from given force constants (14 atoms): 2 s on 4 vCPUs (AMD EPYC).", "phonopy, phonon density of states from given force constants (14 atoms): 1 s on 4 vCPUs (AMD EPYC).", "phonopy, phonon dispersion from given force constants (14 atoms): 2 s on 4 vCPUs (AMD EPYC).", "Together these used 22 vCPU-hours."]}}